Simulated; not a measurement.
{"film": "amorphous In–Ga oxide (In:Ga = 1:1)", "defect": "one F in place of an O", "series": "F atoms in place of O in amorphous In–Ga oxide (In:Ga = 1:1), from site to site", "method": "Plane-wave PAW DFT in our DFT code, at the one k-point (¼, ¼, ¼) and at the film's own fixed lattice. r²SCAN found the structures, with the middle of a smooth cutoff at 330 eV in the searches and then at 540 eV. HSE06, DD-PBE0 and HISS are single points at those structures, at 510 eV. DD-PBE0 has 1/ε∞ = 0.275 of exact exchange, by the film's calculated ε∞, and HISS is a double range-separated hybrid. An even number of electrons was relaxed without spin, and then tested for a lower magnetic state in r²SCAN, but not in the hybrids. \"HSE06, relaxed\" is no single point, but has each structure converged again in HSE06. At each charge DFT relaxed starting structures about the site. Where a first round of those gave a form of the wanted sort, with an even number of electrons, a learned potential proposed more. The lowest form of that sort was taken, which needn't be the lowest in the cell. Where hops were searched, it then settled, step by step, into any lower minimum that it reaches with its charge kept, either over less than 0.2 eV or, if that minimum is no hop away, by a way no higher than its lowest hop. The film wasn't annealed about it. At +1 it's the ion F⁻ at the chosen O's site, or within 2.5 Å of it. At −1, r²SCAN searched for a form that traps two further electrons on metals, of which one lies within 4.2 Å of that site or of the ion. Where there is none, or the level (+1/−1) lies over the conduction edge, it's a shallow donor as far as this search shows, and any such trap is at most metastable. Its starts had the ion at or beside its site, so that form and level are for an ion that has had no time to diffuse away. Parting into a neutral vacancy and a distant ion is often lower, and is estimated apart, where both were calculated. That adds the vacancy's formation energy to that of the added ion that is its cell's lowest in r²SCAN, with no interaction or barrier. Charge 0 wasn't searched, since all three traps of one electron that we tested gave it to the band in a larger cell. A formation energy has the Fermi level at the same method's conduction edge, counts F from ½F₂ and O from ½O₂ at rest, and has Kumagai and Oba's correction for a charge's images. A level (q/q′) is the Fermi level at which those charges' lowest forms tie. Unless they say otherwise, levels are counted from the same method's conduction edge in the perfect cell, with its atoms at rest, so a positive one is in the band. The valence edge is that cell's highest filled level, and a level under it means that the holes would rather be in the band. Two charges' forms may lie at different places, and what is calculated from both then includes the energy of that move. The edges are from a 2×2×2 mesh through Γ. Electrons that spread over more than a quarter of the atoms are the band's, and give no value. Atoms' charges and spins, lengths and harmonic wavenumbers are r²SCAN's, the last with all but the defect's own atoms held. A free energy adds the ideal gases, those atoms' modes and an O₂'s spin states, less the chosen O's three modes for each O of the film that those atoms include or replace, and no other change in the film's vibrations or edges. To see whether the glass itself had relaxed, each of r²SCAN's forms was undone and relaxed, which can miss a gain. A form one hop away wasn't, and may include one. It's the end of a hop that was recorded, and others may end lower. In, Ga and Zn count as bonded to O, F or N within 2.65, 2.35 and 2.5 Å, and to Cl within 0.35 more. Two anions are bonded within 2.1 Å, or 2.3 with Cl. A metal's count of O leaves out an added O₂. Its bond to O is broken or made if it passes that length by 0.15 Å on both sides. Coordinates are in Å from the middle of the defect's anions, or from the O that has most of a lone hole, as are a form's distances to the chosen site and to other forms. The film's change leaves out any atom that is added or taken out, with its bonds.", "film's_making": "The film is modelled by 8 cubic, periodic and stoichiometric cells of 180 atoms, with no surface and no hydrogen of their own. A learned potential cooled each from a melt, at 10 K/ps from 1,900 to 700 K, at no pressure. r²SCAN relaxed the cells to zero pressure, though a cube keeps a shear stress of about 1 GPa, and aged them: it put a vacancy (neutral, and +2) or a proton at each O, or a hydride beside each metal atom, relaxed, undid that and relaxed again, and kept any form that was over 0.04 eV lower with no O–O or metal–metal bond. A wider search can still find lower ones. A sputtered or ALD film isn't made so, and its structure may differ.", "known_errors": "At 30 sites of ten such defects in three compositions, r²SCAN's search was repeated with up to twice the starts and other random shakes. Of their 55 forms, 51 kept their energy within 0.05 eV. The other four differed by 0.3 to 0.5 eV (20 to 35% of r²SCAN's mean gap), two each way, so a search can miss a lower form. The two that fell were among the five traps beside F or Cl, so the level (+1/−1) may well be too high, there by 0.15 eV. In cells four times as large, relaxed again in r²SCAN at the lower cutoff and with no new search, 55 formation energies moved by 0.13 eV, and 39 levels by 0.12 (root mean squares; both about 9% of that gap). Those of charged added O, of two holes and of two trapped electrons moved by up to 0.5. At the same structures, 16 r²SCAN levels differed in VASP by 0.04 eV, and 47 formation energies by 0.08 (root mean squares; 3 and 6% of that gap). From each method's conduction edge, 27 two-electron levels of added O, and of N, F or Cl in an O's place, lay on average 0.60 eV higher in r²SCAN than in the RPA with G₀W₀'s edge, and 0.42 higher in HSE06 (20 and 14% of G₀W₀'s gap). DD-PBE0's and HISS's differed from the RPA's by 2 and 4% of it (root mean squares).", "lab_check": "No energy or level of this defect in an amorphous film was compared with a measurement, so those and their trends with composition are unchecked. In crystals, the enthalpies of making ZnF₂ and GaF₃ from their metals' oxides and F₂, with O₂ given off, were compared with measured ones, at 298 K and with r²SCAN's harmonic modes. HSE06's were 2.5% off (0.05 eV for each F; a root mean square), within our bar of 0.2 eV, r²SCAN's and DD-PBE0's 3%, and HISS's 6%. In crystalline In₂O₃ and ZnO, r²SCAN's search found no form that traps further electrons. That agrees with measured films of In₂O₃ and (Mg,Zn)O, in which F is a shallow donor, though most of their F gives no carrier. HSE06's gap of amorphous InGaZnO₄ is 21% under measured ones, and DD-PBE0's and HISS's are 8 to 9% over.", "cell": {"atoms": "In36 Ga36 O108", "side_Å": 13.26, "film's_density_g/cm³": 6.02}, "site": "cell 7, site 87 (InGa2), an O that was chosen at random, apart from its cell's others", "that_O_in_the_perfect_film": {"its_metals_(and_how_many_O_each_has)": "Ga at 1.82 Å (4 O), In at 2.03 Å (5 O), Ga at 2.11 Å (5 O)", "Bader_charge_e": -1.31, "electron's_potential_energy_over_the_mean_at_O_eV": 0.22, "atoms_within_3.5_Å_of_it_xyz": "O 0.00 0.00 0.00; Ga 1.59 -0.15 0.88; In -0.59 -1.26 -1.48; Ga -0.07 2.05 0.48; O 1.64 1.67 1.22; O -1.42 2.19 -0.80; O -1.06 1.61 2.14; O 1.29 -1.02 2.47; O 1.37 2.24 -1.43; O 3.11 -0.35 -0.21; Ga -2.03 0.01 2.41; O -1.36 -1.73 2.28; O -2.51 -0.65 -2.03; O 1.15 -2.10 -2.31; O -0.18 0.08 -3.33; O 1.18 -3.08 0.66; In -0.31 2.16 -2.68; O -3.31 0.07 1.09"}, "cell's_gap_eV": {"r²SCAN": 1.74, "HSE06": 2.77, "DD-PBE0": 3.71, "HISS": 3.72, "HSE06, relaxed": 2.83}, "calculated_static_permittivity_in_the_correction": 12.9, "charges": [{"charge": "+1", "starting_structures": "23", "it_is": "a fluoride ion", "its_anions": [{"atom": "F", "its_metals_(and_how_many_O_each_has)": "Ga at 1.87 Å (3 O), In at 2.14 Å (4 O)", "Bader_charge_e": -0.79}], "from_the_chosen_site_Å": 0.38, "film's_change": {"furthest_move": "O by 0.73 Å", "move_over_0.5_Å": "1 O", "bonds_broken": "1 In–O", "bonds_made": "1 Ga–O"}, "atoms_within_3.5_Å_xyz": "F 0.00 0.00 0.00; Ga 1.55 0.20 1.03; In -0.76 -1.10 -1.67; O 1.47 1.99 1.36; Ga -0.16 2.73 0.86; O -1.39 2.50 -0.51; O 1.18 -0.65 2.59; O 3.02 0.01 -0.08; O 1.11 -2.74 0.83; O 1.11 -1.72 -2.32; O -1.45 -1.36 2.40; O -0.26 0.47 -3.17; O -2.59 -0.23 -1.88; O 1.38 2.61 -1.29; O -1.15 1.99 2.34; O -1.26 -2.93 -0.80; Ga -2.14 0.38 2.59; Ga 0.24 -2.31 2.47", "its_own_atoms'_wavenumbers_cm⁻¹": [496, 239, 169], "formation_energy_eV": {"r²SCAN": -1.15, "HSE06": -0.92, "DD-PBE0": -0.53, "HISS": -0.54, "HSE06, relaxed": -0.89}, "of_which_the_images'_correction_in_r²SCAN_eV": 0.1, "to_add_for_a_free_energy_eV": {"against": "1 bar of F₂ and 0.2 bar of O₂", "250 °C": -0.09, "400 °C": -0.12}}, {"charge": "−1", "starting_structures": "53, of which 30 shared their charge with a band, or had no bond to hold it", "it_is": "a fluoride ion, with two electrons trapped near it", "its_anions": [{"atom": "F", "its_metals_(and_how_many_O_each_has)": "Ga at 1.82 Å (3 O), Ga at 2.19 Å (4 O)", "Bader_charge_e": -0.8}], "trapped_electrons": {"of_the_highest_filled_level": "Ga with 3 O has 19% (and gains 0.58 e), In with 4 O has 18% (and gains 0.57 e)", "closest_of_those_metals": "Ga–In at 2.57 Å, against 3.40 in the perfect film"}, "from_the_chosen_site_Å": 2.19, "film's_change": {"furthest_move": "O by 1.74 Å", "move_over_0.5_Å": "7 O, 3 Ga and 1 In", "bonds_broken": "2 In–O and 4 Ga–O", "bonds_made": "3 In–O and 1 Ga–O"}, "atoms_within_3.5_Å_xyz": "F 0.00 0.00 0.00; Ga -1.33 -1.14 0.52; Ga 0.72 1.79 -1.04; O -0.35 2.52 0.20; O 2.36 0.98 -0.71; O -0.60 -2.72 -0.10; O -2.65 -0.61 -0.62; O 1.52 -1.91 1.39; O -0.34 1.35 -2.53; Ga 2.27 -0.44 -1.93; O -1.66 -1.14 2.30; Ga 0.15 2.46 2.00; O 0.25 1.01 3.11; In 0.56 -2.30 -2.46; In 0.24 -1.26 3.20", "its_own_atoms'_wavenumbers_cm⁻¹": [509, 240, 148], "trapped_electrons'_Kohn–Sham_level_from_the_conduction_edge_eV": {"r²SCAN": -1.1, "HSE06": -1.8, "DD-PBE0": -2.67, "HISS": -2.46, "HSE06, relaxed": -1.85}, "formation_energy_eV": {"r²SCAN": 0.44, "HSE06": 0.17, "DD-PBE0": -0.27, "HISS": -0.34, "HSE06, relaxed": 0.14}, "of_which_the_images'_correction_in_r²SCAN_eV": 0.09, "to_add_for_a_free_energy_eV": {"against": "1 bar of F₂ and 0.2 bar of O₂"}}], "between_the_charges'_forms_in_r²SCAN_Å": {"+1 and −1": 2.5}, "levels_from_the_conduction_edge_eV": {"(+1/−1)": {"r²SCAN": 0.79, "HSE06": 0.55, "DD-PBE0": 0.13, "HISS": 0.1, "HSE06, relaxed": 0.52}}, "stablest_of_these_charges_at_the_conduction_edge,_before_any_hop": {"r²SCAN": "+1", "HSE06": "+1", "DD-PBE0": "+1", "HISS": "+1", "HSE06, relaxed": "+1"}, "those_methods_agree_on_it": true, "formation_energy_of_this_site's_bare_vacancy,_before_any_settling_elsewhere,_by_charge_eV": {"+2": {"r²SCAN": 4.18, "HSE06": 4.47, "DD-PBE0": 5.33, "HISS": 5.63}, "0": {"r²SCAN": 2.97, "HSE06": 2.78, "DD-PBE0": 2.83, "HISS": 3.15, "HSE06, relaxed": 2.78}}, "energy_of_filling_it_from_½F₂,_with_electrons_at_the_conduction_edge_eV": {"from charge 0 to +1": {"r²SCAN": -4.11, "HSE06": -3.71, "DD-PBE0": -3.36, "HISS": -3.69, "HSE06, relaxed": -3.67}, "from charge +2 to +1": {"r²SCAN": -5.33, "HSE06": -5.39, "DD-PBE0": -5.85, "HISS": -6.16}}, "if_it_parts_into_that_vacancy_and_a_distant_ion": {"added_ions_compared_in_this_cell": 2, "formation_energy_of_the_lowest_at_−1_eV": {"r²SCAN": -3.03, "HSE06": -2.85, "DD-PBE0": -3.27, "HISS": -3.35, "HSE06, relaxed": -2.92}, "its_sum_with_the_neutral_vacancy's_eV": {"r²SCAN": -0.06, "HSE06": -0.07, "DD-PBE0": -0.44, "HISS": -0.2, "HSE06, relaxed": -0.15}, "that_sum_over_the_searched_form_at_−1_eV": {"r²SCAN": -0.5, "HSE06": -0.24, "DD-PBE0": -0.17, "HISS": 0.15, "HSE06, relaxed": -0.29}, "level_(+1/−1)_with_that_sum,_from_the_conduction_edge_eV": {"r²SCAN": 0.54, "HSE06": 0.43, "DD-PBE0": 0.04, "HISS": 0.17, "HSE06, relaxed": 0.37}}, "notes": ["At charge +1, this is the form into which it settled while its hops were searched, 0.05 eV under the first search's lowest in r²SCAN. ", "At charge −1 the ion lies 2.2 Å from its site, so that form may be better seen as an added ion near a neutral vacancy.", "At charge −1, the film doesn't go back once the defect is undone, but in r²SCAN stays 0.47 eV over where it began.", "In r²SCAN, HSE06, DD-PBE0, HISS and relaxed HSE06 it's a shallow donor here, unless the ion can leave its site behind, and this form at −1 is at most metastable."], "note_on_the_runs": "A run of rough relaxations has up to four, with the time of all and the steps of the longest.", "run_times": ["rough r²SCAN relaxations of a search, in our DFT code, 32 runs (180 atoms): 90 to 2,337 s each on 4 vCPUs (AMD EPYC, Intel Xeon).", "relaxations with a learned potential, and not DFT (180 atoms): 6 s on one shared H100.", "r²SCAN relaxation and single point, in our DFT code, 5 runs (180 atoms): 227 to 617 s each on 8 vCPUs (AMD EPYC, Intel Xeon).", "single points in HSE06, DD-PBE0, HISS, with the search for lower states, in our DFT code, 3 runs (180 atoms): 39 to 104 s each on one H100.", "HSE06 relaxation and single point, in our DFT code, 3 runs (180 atoms): 25 to 39 s each on one H100.", "r²SCAN force constants by finite differences, in our DFT code, 4 runs (180 atoms): 231 to 645 s each on 8 vCPUs (AMD EPYC, Intel Xeon).", "the molecule F₂ in each method, with its modes, in our DFT code (2 atoms): 213 s on 8 vCPUs (Intel Xeon).", "the molecule O₂ in each method, in our DFT code (2 atoms): 256 s on 8 vCPUs (AMD EPYC).", "rough r²SCAN relaxations of a search, in our DFT code (180 atoms): 55 s on 8 vCPUs (AMD EPYC).", "r²SCAN relaxation and single point, in our DFT code (180 atoms): 15 s on one H200.", "single points in HSE06, DD-PBE0, HISS, with the search for lower states, in our DFT code (180 atoms): 53 s on one H200.", "HSE06 relaxation and single point, in our DFT code (180 atoms): 26 s on one H200.", "single points in r²SCAN, HSE06, DD-PBE0, HISS, with the search for lower states, in our DFT code (180 atoms): 165 s on one H100.", "single points in HSE06, with the search for lower states, in our DFT code (180 atoms): 39 s on one H200."]}